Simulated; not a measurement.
{"material": "amorphous As₂₆S₇₄", "family": "infrared chalcogenide glasses", "design": {"base": "S", "second": "As", "second_percent": 26, "third": null, "third_percent": 0, "fourth": null, "fourth_percent": 0}, "nominal_atomic_percent": {"As": 26.0, "S": 74.0}, "method": "One cell of this glass, which learned potentials quenched from the melt and DFT then relaxed. One cell's values scatter about the glass's. The melts were cooled under a load, which was chosen to bring six trial glasses near their measured densities. So fast a quench leaves more disorder than a real glass has, and the composition may really crystallise or unmix. VASP then calculated the cells in r²SCAN+rVV10 at one k-point, without spin. A cell counts as relaxed if no force is over 0.15 eV/Å. A learned potential proposes how the ions follow a strain or a field, and directions in which it slides are pinned. That can leave one cell's modulus a fifth too high. The moduli are Voigt's averages, an upper bound. Neighbours are counted within 0.4 Å of the sum of their covalent radii but not across four-membered rings, and their means are over the atoms. The mean bond length averages each kind of bond's median. The formation energy is from the elements' crystals and molecules, whose runs had their own cutoff and k-meshes, with no correction. The electrons' responses are plain r²SCAN's. The spectrum is of independent electrons on a finer mesh, with the empty bands raised by HSE06's shift. Tauc's line is fitted where α is 100,000 to 400,000 per cm. The index is at 1550 nm, from that spectrum alone. The index leaves out the defects' absorption, below the Tauc gap or under 0.25 eV in r²SCAN. A nearly gapless cell's index can be a fifth from the others'.", "check_against_measurements": {"summary": "Against measurements on chalcogenide films and glasses, this method's mean error, and its root-mean-square error in a change, were: density 3% low and 4% (32 cases, and 1 with no value); Young's modulus 14% low and 20% (32 cases); index 7% high and 11% (18 cases); dielectric constant κ 4% high and 24% (8 cases, and 2 with no value); Tauc gap 22% low and 29% (27 cases). Over amorphous materials of all sorts, they were 1% high and 2% for 50 bond lengths, and 1% high and 13% for 53 coordination numbers. Between like materials the Tauc gap did no better than predicting no change. There were too few cases to judge dielectric constant κ. No formation energy or thermal conductivity was compared.", "properties": {"density": {"bar": "met", "least_change_taken_as_resolved": "10%"}, "Young's modulus": {"bar": "missed, with an error in a change of 20%, against a bar of 13% and 44% for predicting no change", "least_change_taken_as_resolved": "22%"}, "refractive index": {"bar": "missed, with an error in a change of 11%, against a bar of 3.5% and 22% for predicting no change", "least_change_taken_as_resolved": "13%"}, "mean bond length": {"bar": "missed, with an error in a change of 2.7% among films, against a bar of 2% and 22% for predicting no change", "least_change_taken_as_resolved": "4%"}, "mean coordination number": {"bar": "missed, with an error in a change of 13% (15% among films), against a bar of 10% and 69% for predicting no change", "least_change_taken_as_resolved": "17%"}}, "failed": {"Tauc gap, between like materials": "an error in a change of 29%, against a bar of 9% and 24% for predicting no change"}}, "atoms_in_the_cell": {"As": 26, "S": 74}, "density_g_per_cm3": 2.657, "youngs_modulus_gpa": 11.849, "mean_coordination": 2.28, "mean_bond_length_angstrom": 2.214, "formation_energy_ev_per_atom": 0.004, "static_dielectric_constant": 6.872, "refractive_index": 2.311, "tauc_gap_ev": 2.21, "bulk_modulus_gpa": 10.149, "shear_modulus_gpa": 4.538, "electronic_dielectric_constant": 5.423, "hse06_gap_between_levels_at_gamma_ev": 1.122, "failures": [], "structure_from_the_learned_potential": {"cubic_cell_side_angstrom": 13.776, "positions_angstrom": {"As": [[1.025, 0.253, 4.08], [12.301, 8.304, 3.18], [9.514, 6.427, 11.456], [1.512, 10.906, 10.676], [10.993, 11.581, 13.295], [12.718, 4.855, 12.468], [8.007, 2.322, 13.135], [2.095, 6.797, 9.543], [4.926, 4.75, 5.181], [5.246, 13.229, 11.118], [6.584, 0.192, 4.552], [0.207, 1.646, 11.616], [7.047, 7.605, 8.69], [2.718, 13.09, 1.365], [9.07, 7.437, 6.391], [10.527, 12.782, 5.991], [5.818, 9.385, 3.727], [11.429, 4.532, 3.387], [8.937, 9.297, 12.668], [0.779, 7.68, 12.737], [1.362, 6.451, 2.442], [12.911, 10.072, 5.894], [10.474, 1.463, 10.738], [5.912, 6.926, 11.932], [0.065, 3.202, 5.771], [6.688, 10.669, 10.191]], "S": [[2.464, 12.283, 9.12], [6.809, 7.146, 6.478], [9.158, 2.285, 3.918], [1.069, 2.082, 13.704], [10.615, 2.676, 7.13], [6.194, 12.617, 9.152], [2.969, 0.781, 3.038], [3.113, 13.732, 10.382], [4.239, 4.238, 9.351], [5.489, 9.257, 8.896], [10.861, 13.18, 9.676], [2.738, 7.85, 11.391], [7.181, 1.15, 1.214], [9.688, 7.346, 13.516], [6.761, 7.031, 1.673], [0.228, 11.999, 6.388], [4.19, 6.197, 8.749], [4.727, 12.92, 5.341], [8.925, 8.817, 8.196], [10.461, 4.44, 11.818], [5.987, 2.512, 12.11], [5.055, 2.862, 6.473], [3.515, 3.116, 7.802], [9.208, 9.014, 4.707], [5.286, 7.269, 3.078], [4.371, 9.637, 5.452], [12.454, 8.775, 0.923], [6.394, 3.933, 3.651], [7.508, 5.384, 11.79], [10.014, 7.813, 3.279], [10.945, 4.425, 8.26], [5.257, 11.219, 6.399], [9.646, 12.532, 3.806], [9.295, 10.61, 0.686], [7.684, 12.086, 3.963], [11.877, 1.339, 12.503], [4.156, 0.409, 13.746], [3.028, 4.85, 2.243], [12.87, 13.149, 9.526], [2.473, 8.113, 1.275], [3.15, 3.875, 4.007], [9.106, 5.008, 8.453], [2.058, 7.426, 4.612], [5.171, 3.782, 13.542], [5.998, 13.417, 0.559], [1.52, 1.462, 5.921], [12.407, 1.773, 6.969], [5.084, 11.051, 11.761], [1.466, 5.991, 5.938], [13.495, 12.166, 11.268], [8.666, 0.579, 11.828], [11.901, 5.745, 6.335], [1.264, 5.759, 13.717], [4.346, 5.377, 12.607], [8.162, 3.851, 4.767], [10.044, 3.07, 2.24], [0.766, 0.129, 0.533], [1.976, 8.685, 8.21], [12.878, 10.739, 0.643], [10.836, 10.087, 11.639], [12.435, 10.513, 3.757], [6.222, 8.201, 0.072], [8.561, 12.59, 7.036], [11.947, 5.759, 1.708], [2.595, 9.801, 2.457], [13.337, 3.113, 3.598], [0.064, 3.714, 10.795], [1.759, 12.073, 5.047], [13.547, 6.7, 6.957], [4.484, 10.485, 2.172], [12.918, 6.778, 11.319], [7.757, 0.6, 6.505], [0.413, 9.578, 9.186], [11.085, 10.826, 6.982]]}}, "structure_relaxed_by_dft": {"cubic_cell_side_angstrom": 13.925, "positions_angstrom": {"As": [[1.034, 13.693, 4.246], [12.477, 8.497, 3.497], [9.622, 6.517, 11.601], [1.575, 11.12, 10.73], [11.518, 11.582, 13.683], [12.719, 5.019, 12.415], [8.01, 2.229, 13.448], [2.214, 7.009, 9.579], [4.74, 4.743, 5.136], [5.341, 13.405, 10.995], [6.3, 13.81, 4.518], [0.073, 1.664, 11.764], [7.192, 7.632, 8.715], [2.644, 13.143, 1.227], [9.04, 7.506, 6.247], [10.556, 13.391, 5.551], [5.772, 9.288, 3.954], [12.205, 4.629, 3.866], [9.577, 9.207, 12.969], [0.762, 7.837, 12.675], [1.517, 6.442, 2.049], [12.404, 10.365, 6.145], [10.404, 1.23, 10.997], [6.193, 7.012, 12.22], [0.218, 2.78, 5.981], [6.808, 10.723, 10.269]], "S": [[2.501, 12.415, 9.069], [6.785, 7.15, 6.517], [9.316, 3.068, 3.728], [0.905, 2.068, 13.876], [10.959, 3.027, 6.836], [6.444, 12.679, 9.154], [2.942, 0.342, 3.174], [3.212, 13.901, 10.245], [4.084, 4.327, 9.441], [5.592, 9.23, 9.099], [10.748, 13.007, 10.192], [2.755, 8.039, 11.488], [7.062, 1.062, 1.306], [10.276, 7.149, 13.684], [6.978, 7.123, 1.875], [13.879, 12.058, 6.616], [4.289, 6.305, 8.917], [4.663, 12.912, 5.872], [8.991, 8.884, 8.063], [10.691, 4.559, 11.411], [6.031, 2.531, 12.365], [4.756, 2.932, 6.535], [3.241, 3.376, 7.843], [9.263, 9.027, 4.546], [5.316, 7.212, 3.083], [4.195, 9.577, 5.552], [13.01, 8.826, 1.264], [6.234, 3.838, 3.702], [7.726, 5.4, 12.155], [10.242, 7.829, 3.226], [11.091, 4.78, 8.084], [5.185, 11.072, 6.597], [9.302, 12.848, 3.713], [9.825, 10.519, 0.856], [7.619, 11.982, 4.476], [11.908, 1.374, 12.689], [4.055, 0.507, 13.907], [2.938, 4.626, 2.08], [12.708, 13.102, 9.723], [2.636, 8.296, 1.053], [3.045, 3.749, 3.875], [9.212, 5.158, 8.342], [1.831, 7.28, 4.318], [5.327, 3.893, 13.775], [5.889, 13.56, 0.468], [1.64, 1.063, 6.028], [12.493, 1.842, 7.334], [5.141, 11.263, 11.724], [1.064, 5.738, 5.39], [13.741, 12.372, 11.409], [8.714, 0.407, 12.297], [11.927, 6.574, 6.811], [1.313, 5.889, 13.674], [4.564, 5.499, 12.804], [8.063, 4.509, 4.5], [10.566, 3.957, 2.377], [0.647, 0.131, 0.602], [2.069, 8.935, 8.298], [13.373, 10.792, 0.951], [11.495, 10.035, 12.052], [12.287, 10.681, 3.922], [6.608, 8.253, 0.202], [8.835, 13.924, 6.981], [13.176, 5.704, 2.104], [2.734, 9.882, 2.311], [13.3, 2.604, 3.9], [0.036, 3.756, 10.973], [1.546, 11.761, 5.387], [13.905, 6.537, 7.042], [4.674, 10.519, 2.331], [13.195, 6.871, 11.173], [7.613, 1.204, 5.922], [0.467, 9.702, 9.308], [10.602, 11.519, 6.819]]}}, "run_times": ["melt and quench on a learned NEP in LAMMPS, and an anneal on PET-MAD-S 1.6, 6 runs (100 atoms): 1,163 to 1,465 s each on 4 vCPUs (AMD EPYC).", "r²SCAN+rVV10 relaxation in VASP, 6 runs (100 atoms): 311 to 2,102 s each on 16 vCPUs (AMD EPYC, Intel Xeon).", "r²SCAN response to a field in VASP, 4 runs (100 atoms): 1,249 to 3,400 s each on 16 vCPUs (AMD EPYC, Intel Xeon).", "r²SCAN+rVV10 force constants in VASP, with no result: 412 s on 16 vCPUs (AMD EPYC).", "r²SCAN+rVV10 elastic constants in VASP, 6 runs (100 atoms): 688 to 2,410 s each on 16 vCPUs (AMD EPYC, Intel Xeon).", "HSE06 levels in VASP, 4 runs (100 atoms): 73 to 203 s each on 16 vCPUs (AMD EPYC).", "r²SCAN optical spectrum in VASP, 4 runs (100 atoms): 312 to 615 s each on 16 vCPUs (AMD EPYC, Intel Xeon).", "r²SCAN+rVV10 force constants in VASP, 3 runs (100 atoms): 572 to 649 s each on 16 vCPUs (AMD EPYC, Intel Xeon)."]}